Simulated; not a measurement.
{"formula": "Cs2KSn2Cl7", "space_group": "I4/mmm", "property": "effective masses", "method": {"name": "r²SCAN+rVV10 without spin–orbit coupling or phonons, as the bare bands' conductivity masses, averaged over each edge's carriers at 300 K", "program": "The DFT code and BoltzTraP2 26.3.1", "known_error": "In our tests against HSE06 with spin–orbit coupling, r²SCAN's mean masses were 8% off for the electrons of 12 semiconductors and 13% off for the holes of nine, which were mostly too light."}, "notes": ["A carrier's mass is the harmonic mean over directions.", "The distance to the next band is the least at one k-point, among the states within 0.1 eV of the edge.", "Spin–orbit coupling on its heavy atoms can change the masses markedly.", "Values are capped at 50 mₑ. A heavier mass is only rough, and the interpolation's noise can make it far too light.", "Coordinates of k are in the reciprocal axes of the conventional cell.", "The remaining notes are on the crystal's structure and ground state.", "The gap of a halide in r²SCAN+rVV10 is typically 25 to 35% too narrow, by our tests.", "With spin–orbit coupling a gap in r²SCAN+rVV10 is usually too narrow, so it needn't be nearer the real one than the gap without."], "structure": {"cell": {"a": 5.484, "c": 27.827}, "sites": [["Cs", "4e", 0, 0, 0.1792], ["K", "2a", 0, 0, 0], ["Sn", "4e", 0, 0, 0.4013], ["Cl", "2b", 0, 0, 0.5], ["Cl", "4e", 0, 0, 0.3006], ["Cl", "8g", 0, 0.5, 0.0906]], "relaxed_in": "r²SCAN+rVV10", "starting_structure": "a calculated one from the Alexandria database"}, "values": {"electron_mass_mₑ": 0.37, "electron_masses_by_direction_mₑ": {"in the ab plane": 0.25, "along c": 8.4}, "electron_density_of_states_mass_mₑ": 0.93, "effective_density_of_conduction_states_at_300_K_per_cm3": 2.3e+19, "conduction_bottom_at": "zone-boundary point k = (0.5, 0.5, 0)", "distance_to_the_next_conduction_band_eV": 0.0, "hole_mass_mₑ": 0.25, "hole_masses_by_direction_mₑ": {"in the ab plane": 0.17, "along c": "over 50"}, "hole_density_of_states_mass_mₑ": 0.62, "effective_density_of_valence_states_at_300_K_per_cm3": 1.2e+19, "valence_top_at": "zone-boundary point k = (0.5, 0.5, 0)", "distance_to_the_next_valence_band_eV": 0.33}, "ground_state": {"method": "r²SCAN+rVV10", "program": "dft", "energy_above_hull_meV_per_atom": 73, "magnetic_order": "none"}, "notes_on_the_results": {"notes": ["Holes, whose edge lies at the zone-boundary point k = (0.5, 0.5, 0): 0.17 mₑ in the ab plane and over 53000 along c, with a harmonic mean of 0.25. Their density-of-states mass, with all bands and valleys, is 0.62 mₑ. At the edge's own wavevector, the next band lies 0.33 eV lower. Among the states within 0.1 eV of the edge, that vertical distance is no smaller."]}, "run_times": {"this_property": ["r²SCAN+rVV10 single point with band energies, 2 runs (12 atoms, 25 k-points): 11 s (bands at 1 k-point) and 16 s (bands at 21 k-points) on 4 vCPUs (Intel Xeon).", "r²SCAN+rVV10 single point with band energies, 5 runs (12 atoms, 25 k-points): from 9 s (bands at 58 k-points) to 16 s (bands at 320 k-points) on 16 vCPUs (Intel Xeon), summing to 55 s.", "BoltzTraP2, band interpolation and Boltzmann transport (12 atoms, 6 bands, 413 irreducible k-points): 7 s on 4 vCPUs (Intel Xeon).", "Together these used 17 vCPU-minutes."]}}